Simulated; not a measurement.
{"formula": "SnGeTe2", "space_group": "Pm", "property": "piezoelectric response", "method": {"name": "r²SCAN+rVV10, from the Berry phases and stresses of strained cells, the Born charges and the vibrations at Γ, at 0 K, with the response to a field in r²SCAN", "program": "dft", "known_error": "In our tests of r²SCAN on three crystals like wurtzite, d₃₃ was 2 to 20% from the measured one, and a soft crystal's coefficients, or those whose electrons' and atoms' parts largely cancel, can be much further off."}, "notes": ["The coefficients are the independent ones of one domain, in Voigt's notation, with x along a and y in the plane of a and b. e is for a held strain, and d for a free crystal.", "The values leave out spin–orbit coupling.", "The remaining notes are on the crystal's structure and ground state.", "With spin–orbit coupling a gap in r²SCAN+rVV10 is usually too narrow, so it needn't be nearer the real one than the gap without."], "caution": "Some of these results are doubtful; see the notes after them.", "values": {"largest_longitudinal_e_C_per_m2": null, "largest_longitudinal_d_pC_per_N": null, "largest_shear_d_pC_per_N": null, "size_of_hydrostatic_d_pC_per_N": null, "largest_longitudinal_g_mV_m_per_N": null, "largest_thickness_coupling_k2_percent": null, "largest_shear_thickness_coupling_k2_percent": null, "largest_clamped_film_e31f_C_per_m2": null, "largest_harvesting_figure_GPa": null, "e_C_per_m2": null, "d_pC_per_N": null}, "structure": {"cell": {"a": 4.478, "b": 4.32, "c": 6.234, "beta": 92.43}, "sites": [["Sn", "1a", 0, 0, 0], ["Ge", "1b", 0.4589, 0.5, 0.5198], ["Te", "1a", 0.0429, 0, 0.4858], ["Te", "1b", 0.5253, 0.5, 0.9706]], "relaxed_in": "r²SCAN+rVV10", "starting_structure": "an ordered model of a disordered alloy, made by putting other elements into a structure from the Materials Project or the Crystallography Open Database and relaxing it with the learned potential PET-OMat"}, "ground_state": {"method": "r²SCAN+rVV10", "program": "dft", "energy_above_hull_meV_per_atom": 34, "magnetic_order": "none"}, "notes_on_the_results": {"notes": ["The numbers that follow are only as calculated, and are too unsure to count as results. In r²SCAN+rVV10 the least direct gap is only 0.14 eV, which is too small for us to rely on the response to a field.", "Piezoelectric stress coefficients, with x along a and y in the plane of a and b: e₁₁ = −2.60, e₁₂ = 0.19, e₁₃ = 0.99, e₁₅ = 0.51, e₂₄ = 1.70, e₂₆ = −2.08, e₃₁ = −1.18, e₃₂ = 0.23, e₃₃ = 1.57 and e₃₅ = −1.03 C/m².", "Elastic constants, with the atoms free and no field: C₁₁ = 56.8, C₁₂ = 40.0, C₁₃ = 3.8, C₂₂ = 85.1, C₂₃ = 1.1, C₃₃ = 101, C₄₄ = 13.1, C₅₅ = 12.5, C₆₆ = 49.1, C₁₅ = 4.7, C₂₅ = 4.4, C₃₅ = 5.4 and C₄₆ = 6.4 GPa.", "The longitudinal e is largest in size along a, at −2.60 C/m². Of that, +0.17 comes from the electrons with the atoms held, and −2.77 from the atoms' shifts.", "A plate's most nearly longitudinal thickness vibration has a coupling k² of up to 15.7%, with the plate's normal along (x, y, z) = (−0.84, 0.00, 0.55). Along it, the static permittivity with the cell held is 60.7, and the stiffness against stretching is 40 GPa. A shear thickness vibration's k² is up to 21.1%, with the normal along b. Its motion is along (x, y, z) = (−0.08, 0.00, 1.00), with an e of 1.85 C/m² in size and a stiffness at zero field of 12.3 GPa. The static permittivity along that normal is 118.", "In a film that its substrate holds in the plane, the transverse coefficient e₃₁,f, which is the charge on its faces for a stretch in the plane, is up to 2.75 C/m² in size, with the film's normal along (x, y, z) = (−0.20, 0.91, 0.37). With that normal, e₃₁,f is −2.75 C/m² for a stretch along (x, y, z) = (0.11, −0.36, 0.93), against −0.51 for one across that. Of the −2.75, −1.12 comes from the electrons with the atoms held, and −1.63 from the atoms' shifts, to which the vibration at 80 cm⁻¹ (69% Ge and 30% Te, by kinetic energy) gives −1.51. The harvesting figure e₃₁,f²/ε is up to 6.8 GPa, with the normal along (x, y, z) = (−0.44, 0.79, 0.43), where e₃₁,f is 2.63 C/m² in size and the film's relative permittivity is 114.", "In size, the largest longitudinal d is 81.0 pC/N, along (x, y, z) = (−0.31, 0.72, 0.62). The largest voltage coefficient g of a plate with electrodes on its faces, which is d over the free crystal's permittivity, both along its normal, is 110 mV m/N, along (x, y, z) = (−0.78, 0.00, 0.62). The largest shear coefficient of any cut is 172 pC/N in size, with the field along b, and the shear in a plane that contains the field. The hydrostatic coefficient, which is the polarisation that an equal pressure on all sides gives, is 33.4 pC/N in size.", "The remaining notes are on the crystal's structure and ground state.", "In r²SCAN+rVV10, a gap as narrow as this crystal's is often half the real one, or less."]}, "run_times": {"this_property": ["r²SCAN+rVV10 finite-difference Γ-point phonons with their ground state (4 atoms, 336 k-points): 51 s on 16 vCPUs (AMD EPYC).", "r²SCAN DFPT permittivity and Born charges with their ground state (4 atoms, 336 k-points, 1,560-point k-mesh for the density and further k-points of its own for the field's response): 3.2 min on 16 vCPUs (AMD EPYC).", "r²SCAN+rVV10 single point with Berry-phase polarisation, 7 runs (4 atoms, 880 k-points): 25 to 51 s each on 16 vCPUs, summing to 4.4 min.", "r²SCAN+rVV10 single point with Berry-phase polarisation, 2 runs (4 atoms, 880 k-points): 79 to 80 s each on 4 vCPUs (AMD EPYC).", "Together these used 2.4 vCPU-hours."]}}